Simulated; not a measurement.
{"material": "amorphous Ti₇₅Ta₂₅ oxide", "nominal_atomic_percent": {"O": 68.0, "Ta": 8.0, "Ti": 24.0}, "how_its_cells_were_made": "The learned potential PET-MAD-S 1.6 cooled 6 melts of about 100 atoms (starting temperature 3600 to 4300 K) at 79 to 94 K/ps, with its pressure corrected to DFT's, to 45% of their starting temperature, and then to 300 K in a few ps. VASP, in r²SCAN+rVV10 without spin, then relaxed each glass's atoms and volume at 0 K. Springs kept the hot anions from pairing. So fast a quench leaves more disorder than a real glass has, and the composition may really crystallise or unmix.", "cell": "Number 2 of 6. One cell's values scatter about the glass's.", "atoms_in_the_cell": {"O": 68, "Ta": 8, "Ti": 24}, "structure": {"method": "A learned potential's quench, last relaxed in r²SCAN+rVV10 by our DFT code.", "cubic_cell_side_angstrom": 10.681, "positions_angstrom": {"O": [[10.05, 1.09, 3.06], [0.76, 9.74, 1.19], [4.05, 5.14, 8.37], [9.16, 8.62, 1.37], [9.23, 4.15, 1.06], [2.41, 2.84, 0.11], [7.83, 7.59, 6.95], [3.65, 1.28, 6.74], [1.87, 2.03, 4.73], [2.41, 5.5, 2.8], [3.77, 4.88, 0.66], [5.84, 9.72, 0.08], [8.17, 7.19, 4.27], [2.52, 1.06, 1.89], [10.63, 5.5, 4.22], [10.6, 8.42, 3.46], [4.4, 3.61, 6.11], [5.82, 10.23, 6.51], [2.17, 4.8, 5.51], [3.05, 9.56, 5.85], [1.6, 8.93, 8.22], [10.68, 1.59, 0.21], [5.45, 8.12, 5.03], [2.16, 7.4, 4.75], [3.3, 10.01, 0.29], [9.8, 2.17, 8.41], [7.39, 4.78, 7.06], [6.12, 4.95, 9.88], [0.06, 8.04, 6.0], [6.9, 8.5, 2.5], [8.72, 5.26, 9.41], [0.54, 4.45, 9.98], [0.75, 10.43, 6.48], [5.04, 1.51, 1.13], [0.51, 7.12, 10.55], [8.18, 0.08, 0.48], [1.78, 3.23, 7.9], [3.18, 7.34, 9.71], [4.91, 6.6, 2.8], [8.83, 1.73, 5.86], [8.32, 10.26, 4.32], [5.48, 8.18, 8.34], [8.72, 10.13, 7.22], [10.15, 7.42, 8.34], [3.95, 3.19, 3.21], [1.56, 10.32, 3.66], [5.44, 7.33, 0.11], [7.35, 2.54, 10.33], [6.91, 0.28, 8.72], [10.24, 10.05, 9.3], [1.75, 6.11, 7.56], [4.77, 1.68, 9.37], [10.35, 6.13, 1.86], [10.07, 5.34, 6.68], [6.38, 3.86, 1.93], [3.96, 10.09, 8.47], [3.87, 9.15, 3.24], [9.01, 3.39, 3.61], [7.82, 8.41, 9.48], [6.14, 5.35, 4.83], [1.02, 3.31, 2.45], [6.63, 2.69, 4.51], [2.22, 7.9, 1.87], [1.97, 1.0, 9.12], [7.75, 6.32, 0.83], [6.64, 2.21, 7.17], [4.63, 0.91, 4.25], [7.15, 1.24, 2.57]], "Ta": [[2.42, 10.64, 7.5], [8.67, 8.72, 3.37], [3.43, 1.28, 10.67], [8.69, 6.02, 7.63], [7.36, 4.27, 0.39], [8.42, 1.61, 3.99], [0.7, 2.63, 9.41], [7.18, 8.1, 0.55]], "Ti": [[1.24, 9.02, 5.02], [7.01, 8.95, 7.84], [10.04, 10.58, 0.27], [1.14, 1.44, 3.15], [5.73, 2.35, 2.77], [6.67, 0.82, 10.63], [0.86, 6.05, 5.64], [10.24, 4.45, 2.82], [2.81, 4.02, 1.94], [5.39, 1.01, 7.71], [4.68, 9.79, 5.03], [3.26, 7.1, 3.2], [2.62, 9.81, 2.08], [10.26, 9.14, 7.62], [6.29, 6.94, 3.99], [8.4, 1.31, 7.54], [2.83, 4.5, 7.2], [6.26, 3.92, 5.89], [0.32, 7.91, 1.62], [10.02, 5.57, 0.03], [1.47, 7.27, 8.91], [4.48, 8.77, 9.8], [3.62, 2.29, 4.95], [4.51, 5.78, 9.99]]}}, "density": {"method": "The volume that VASP's r²SCAN+rVV10 gave after the learned potential's quench.", "known_error": "It was 4% from the measured density (root mean square) in 45 oxide glasses and dense films.", "g_per_cm3": 5.02}, "thermal_conductivity": {"method": "Calculated by the harmonic theory of Allen and Feldman, in r²SCAN+rVV10 without spin, by our plane-wave PAW DFT code. That relaxed the cell's atoms again at its volume, to 0.003 eV/Å, and found its force constants by perturbation theory, at 500 eV and Γ. They were interpolated to 4×4×4 wavevectors, with the long-ranged forces of the Born charges. A mode's diffusivity sums its couplings to the others by the heat flux, and we gave that sum's delta function a Gaussian's standard deviation of 1.2 meV, which is four spacings of the lower half of the modes. The modes have Bose–Einstein statistics, and the structure is frozen at every temperature. Anharmonicity, the long free paths of sound waves, any electrons' heat and a film's interfaces are left out.", "known_error": "It usually reads low, and it failed its check on films. For about 55 bulk oxide glasses at room temperature, it gave a median 0.8 of the measured value, and 0.65 to 1.1 for eight in ten. About a quarter of those were measured as diffusivities, which we multiplied by our own heat capacities. For 19 oxide and nitride films the median was 0.8 too, but that range was 0.5 to 1.6, and it predicted the changes between one laboratory's films no better than assuming none. In–Zn and In–Ga–Zn oxides read 0.45 to 0.75, and no oxide of Hf or Zr could be checked. Other temperatures are nearly unchecked, and the cold values can be much lower still, as Si₃N₄'s was at 100 K.", "cautions": ["Some of these results are doubtful; see the notes after them."], "at_300_k_w_per_m_k": 0.956, "along_x_y_and_z_at_300_k_w_per_m_k": [0.926, 0.974, 0.969], "by_temperature_w_per_m_k": {"100 K": 0.435, "150 K": 0.631, "200 K": 0.775, "250 K": 0.88, "300 K": 0.956, "400 K": 1.05, "500 K": 1.11, "600 K": 1.15}, "notes_on_the_results": {"cautions": ["In this cell, some interpolated modes away from Γ are imaginary, and are left out."]}}, "dielectric_response": {"method": "Perturbation theory in r²SCAN+rVV10 by our DFT code, on a shifted 2×2×2 mesh, with the ions' part from the harmonic modes at Γ. One soft mode can dominate that part in a cell.", "known_error": "These weren't themselves checked against measurements. In 356 oxide cells both constants were a median 2% above those of a method in VASP, whose static constant erred by about 25% against measured oxides. That one was 1.6 to 1.8 times too high for five of nine films with much La or Zr, and only 0.4 to 0.6 of the four highest measured constants, those of Nb₂O₅, SrTa₂O₆, LaLuO₃ and a bismuth borate.", "electronic_dielectric_constant": 5.18, "static_dielectric_constant": 29.6, "mean_born_charges_e": {"O": -2.67, "Ta": 6.55, "Ti": 5.38}}, "run_times": ["r²SCAN+rVV10 relaxation, perturbation theory with a field and Allen–Feldman sums in our DFT code (100 atoms): 531 s on 16 vCPUs (AMD EPYC)."]}